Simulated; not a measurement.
{"formula": "Sc7GeS5", "space_group": "Cmcm", "property": "surface energy and work function", "of": {"face": "(0 0 1)", "terminations": ["half a plane of S, with Sc at 0.77 Å, S at 1.57 Å and Sc at 2.36 Å beneath it as cut", "half a plane of S, with Sc at 0.91 Å beneath it as cut"]}, "method": {"name": "r²SCAN on a slab", "program": "dft", "known_error": "In our r²SCAN tests, work functions were 0.2 eV too low on average and up to 0.7 (37 faces of 16 crystals), and five elements' mean surface energies within 21% of measurement; compounds' are untested."}, "notes": ["The surface stress is rough: in our test on one face of a metal, it went from 0.8 to 1.9 N/m with the mesh and the thickness.", "The cut leaves half of one plane on each side, and a face that ends in a whole plane can have very different values.", "The cut breaks 22.4 Sc–S (2.53 to 2.72 Å) and 13.4 Sc–Sc (3.61 to 3.63 Å) bonds per nm², for the two new faces together.", "The slab's two sides differ, so its energy and stress are their means, and any pair of numbers is in the order of the terminations.", "The slab is bare and stoichiometric. A learned potential (PET-OMat) chose its cut and starting positions, from which r²SCAN relaxed it, with its middle held. A reconstruction may have been missed, and no other thickness was tried."], "structure": {"cell": {"a": 3.707, "b": 12.062, "c": 21.574}, "sites": [["Sc", "4c", 0, 0.4677, 0.25], ["Sc", "8f", 0, 0.094, 0.6148], ["Sc", "8f", 0, 0.1837, 0.1783], ["Sc", "8f", 0, 0.3606, 0.537], ["Ge", "4c", 0, 0.8047, 0.25], ["S", "4a", 0, 0, 0], ["S", "8f", 0, 0.2749, 0.0726], ["S", "8f", 0, 0.4526, 0.6429]], "relaxed_in": "r²SCAN", "starting_structure": "a calculated one from the Alexandria database", "slab": {"atoms": 52, "thickness_A": 21.6, "surface_cell": {"a": 6.31, "b": 7.41, "gamma": 107.1}}}, "values": {"mean_surface_energy_J_per_m2": 1.04, "work_function_eV": [3.53, 3.87], "mean_tensile_surface_stress_averaged_over_directions_N_per_m": 1.0, "outer_atoms_move_out_from_slab_middle_A": [{"S": 0.01}, {"S": -0.04}]}, "ground_state": {"method": "r²SCAN", "program": "dft", "energy_above_hull_meV_per_atom": 15, "magnetic_order": "none"}, "notes_on_the_results": {"notes": ["Another cut of this face gives 1.06 J/m², as the mean of its two sides.", "Another cut of this face gives 1.09 J/m²."]}, "run_times": {"this_property": ["The learned potential PET-OMat, first guess at the structure, which DFT may not use (26 atoms): 12 s on 4 vCPUs (Intel Xeon).", "The learned potential PET-OMat, screening and relaxations of candidate slabs, 4 runs: from 8 s (at most 112 atoms) to 5.0 min (at most 112 atoms, 13 faces) on 16 vCPUs (AMD EPYC), summing to 7.7 min.", "r²SCAN relaxation in a fixed cell, 5 runs (cell with vacuum): from 83 s (52 atoms, 30 k-points, 6 steps) to 3.2 min (104 atoms, 10 k-points, 5 steps) on 16 vCPUs, summing to 12 min.", "r²SCAN single point, 8 runs: from 94 s (26 atoms, 540 k-points) to 4.3 min (26 atoms, 525 k-points) on 16 vCPUs, summing to 20 min.", "r²SCAN single point (26 atoms, 504 k-points): 8.1 min on 4 vCPUs (Intel Xeon Platinum 8259CL).", "Together these used 11 vCPU-hours.", "These runs were for 5 cuts of its faces together."]}}